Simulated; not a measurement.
{"formula": "Co3IrAl4", "space_group": "P4/mmm", "property": "magnetic moments under pressure", "method": {"name": "r²SCAN, from cells of slightly less and more volume with the shape and atoms relaxed, at 0 K", "program": "dft", "known_error": "In our tests of r²SCAN on three strongly magnetic metals, the net moment's fall with pressure was within 12% of the measured one in two of them, but three times too small in YFe₂, and in 29 crystals whose d ln m/d ln V was 1 or more, another meta-GGA found no magnetic order in half, and typically differed by a factor of two in the rest."}, "notes": ["The values leave out spin–orbit coupling.", "The remaining notes are on the crystal's structure and ground state.", "r²SCAN puts the magnetic metals Cr, Fe and Co too low in energy beside many of their compounds, so one that has been made can seem unstable, most of all where that element is among its competing phases.", "r²SCAN can give a metal moments that are too large, or that the real one lacks, and can choose the wrong order."], "values": {"log_moment_slope_with_log_volume": 2.88, "hydrostatic_bulk_modulus_GPa": 199}, "structure": {"cell": {"a": 2.896, "c": 11.378}, "sites": [["Co", "1a", 0, 0, 0], ["Co", "2g", 0, 0, 0.2433], ["Ir", "1b", 0, 0, 0.5], ["Al", "2h", 0.5, 0.5, 0.1215], ["Al", "2h", 0.5, 0.5, 0.3635]], "relaxed_in": "r²SCAN", "starting_structure": "a calculated one from the Alexandria database"}, "ground_state": {"method": "r²SCAN", "program": "dft", "energy_above_hull_meV_per_atom": 15, "magnetic_order": "ferrimagnetic", "kind_of_order_is_decided_in_this_method": false}, "notes_on_the_results": {"notes": ["With 2% less and more volume (steps of 0.02 in ln V), and the shape and atoms relaxed, in the same magnetic order, the pressure changes by +4.16 and −3.80 GPa, which is a bulk modulus of 199 GPa. Each 1% of volume changes a by 0.35% and c by 0.30%.", "The integral of the spin density's size, which is 0.30 μB per atom, changes by −5.58% when squeezed and by +5.95% when stretched, so d ln m/d ln V is 2.88. The net moment changes by −0.010 and +0.011 μB per formula unit."]}, "run_times": {"this_property": ["r²SCAN relaxation in a fixed cell, 5 runs (8 atoms, 864 k-points, spin-polarised): from 10 s (4 steps) to 16 s (3 steps) on 16 vCPUs (AMD EPYC), summing to 63 s."]}}